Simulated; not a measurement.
{"formula": "Sr2MgCu4Ge3", "space_group": "P-4m2", "property": "orbital make-up of the electronic states", "method": {"name": "r²SCAN, with Löwdin's projections of the states", "program": "our DFT code", "known_error": "In our tests on 61 crystals, our DFT code and VASP agreed within 0.05 eV on a centre and 1 point on a share nine times in ten, but another choice of orbitals often changes a share by 10 to 60% of itself, and typically moves a centre by 0.1 eV, or by 0.3 for an early metal's d and 0.7 for a metal's p."}, "notes": ["Our DFT code projects the states on free atoms' orbitals, made orthogonal by Löwdin's method, and our own script averages over energy, so counts and shares are approximate.", "A shell's centre is the mean energy of the middle 80% of its filled states, over all its element's atoms, and its marks are the means around their 10% and 90% points. Its count includes its share of the bonds, so a formally empty shell has one too.", "Energies are from the Fermi level, and states are counted down to −12 eV, or −17 for Ge 4s and Ge 4p. A shell may have gaps between its marks, so its centre is a mean and needn't be a level. Weight in a distant band can pull a mark far out, and the centre too.", "Densities of states are of both spins, and are converged to about 5%, except beside narrow peaks and in dips. Those at the Fermi level are averaged over about 0.1 eV, so beside a steep edge they take in its tail.", "The rest of the states lies in shells that aren't named, such as most elements' outer s, or in no orbital, as between the atoms. Most metals' empty p shells aren't projected on, so their neighbours' counts and shares take in part of that weight.", "The empty d shell of Sr is projected on for the shares, and not for the counts.", "The d shell of Sr is wide enough to take in part of the neighbours' states, so its weight at the Fermi level can be too high."], "values": {"filled_shells": {"Cu 3d": {"electrons_per_atom": 9.8, "centre_eV": -3.25, "lower_mark_eV": -3.9, "upper_mark_eV": -2.4}, "Ge 4s": {"electrons_per_atom": 1.6, "centre_eV": -8.55, "lower_mark_eV": -9.7, "upper_mark_eV": -3.1}, "Ge 4p": {"electrons_per_atom": 3.7, "centre_eV": -2.62, "lower_mark_eV": -4.9, "upper_mark_eV": -0.5}}, "states_at_the_fermi_level_per_eV_per_atom": 0.4, "mean_states_per_eV_per_atom_in_ranges_from_the_fermi_level": {"−1.5 to 0 eV": 0.47, "−0.3 to 0 eV": 0.4, "0 to 0.3 eV": 0.41, "0 to 1.5 eV": 0.31}, "shares_at_the_fermi_level_percent": {"Ge 4p": 40, "Sr 4d": 26, "Cu 3d": 13, "Ge 4s": 2, "the rest": 19}, "states_at_the_fermi_level_per_eV_per_atom_of_its_element": {"Sr 4d": 0.52, "Cu 3d": 0.13, "Ge 4s": 0.031, "Ge 4p": 0.53}}, "structure": {"cell": {"a": 4.275, "c": 10.317}, "sites": [["Sr", "2g", 0, 0.5, 0.2628], ["Mg", "1a", 0, 0, 0], ["Cu", "1c", 0.5, 0.5, 0.5], ["Cu", "1d", 0, 0, 0.5], ["Cu", "2g", 0, 0.5, 0.8616], ["Ge", "1b", 0.5, 0.5, 0], ["Ge", "2g", 0, 0.5, 0.6238]], "relaxed_in": "r²SCAN", "starting_structure": "a calculated one from the Alexandria database"}, "ground_state": {"method": "r²SCAN", "program": "our DFT code", "energy_above_hull_meV_per_atom": 75, "magnetic_order": "none"}, "notes_on_the_results": {"notes": ["Within 1.5 eV of the Fermi level the density of states, per eV and atom and averaged over about 0.1 eV, is highest (0.57) at −0.75 eV. Within 1.5 eV of the Fermi level it is lowest (0.22) at +1.40 eV."]}, "run_times": {"this_property": ["Our DFT code, r²SCAN single point with density of states, 2 runs (10 atoms, 256 k-points, 1,575-point k-mesh for the density of states): 29 to 36 s each on 16 vCPUs (AMD EPYC).", "Of these, the runs added for the analysis of the shells (methods run: r²SCAN) used 7.7 vCPU-minutes.", "Of these, the runs added for the analysis of the Fermi level (methods run: r²SCAN) used 9.6 vCPU-minutes.", "A calculation may also rest on runs that weren't added for it."]}}